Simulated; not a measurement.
{"formula": "MgZn3Ga", "space_group": "P2_1/m", "property": "Bader charges", "method": {"name": "r²SCAN, with Bader's analysis of the density", "program": "our DFT code", "known_error": "In our tests on over 100 crystals, our DFT code's and VASP's mean charges of an element differed by 0.01 e in the median, and by about 0.3 e at most, in perchlorates, where our DFT code's match a calculation with all the electrons."}, "notes": ["Sites are numbered by element in the order of the structure's list, and are given only where an element's atoms differ by 0.05 e or more.", "A Bader charge is not an oxidation state: in a salt it's usually smaller, and in an alloy it also counts how the atoms share the space.", "Our own script averages the atoms' charges, and gives any maximum of the density on a bond between two like atoms of a non-metal or metalloid to those atoms.", "Electrons between the atoms, as in an electride, count as an atom's unless the density has a maximum there."], "structure": {"cell": {"a": 5.085, "b": 5.396, "c": 6.534, "beta": 111.63}, "sites": [["Mg", "2e", 0.216, 0.25, 0.2073], ["Zn", "2e", 0.7666, 0.25, 0.6556], ["Zn", "4f", 0.2349, 0.0083, 0.6659], ["Ga", "2e", 0.6251, 0.25, 0.977]], "relaxed_in": "r²SCAN", "starting_structure": "a calculated one from the Alexandria database"}, "values": {"mean_charges_e": {"Mg": 1.56, "Zn": -0.29, "Ga": -0.68}, "charges_of_unlike_sites_e": {"Zn1": -0.5, "Zn2": -0.19}, "mean_basin_volumes_Å3": {"Mg": 7.1, "Zn": 17.9, "Ga": 22.5}}, "ground_state": {"method": "r²SCAN", "program": "our DFT code", "energy_above_hull_meV_per_atom": 77, "magnetic_order": "none"}, "run_times": {"this_property": ["Our DFT code, r²SCAN single point with Bader charges (10 atoms, 528 k-points): 14 s on 16 vCPUs (Intel Xeon)."]}}